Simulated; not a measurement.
{"formula": "Na2AmO3", "space_group": "C2/c", "property": "magnetic ordering temperature, exchange couplings and magnons", "method": {"name": "r²SCAN fit to collinear orders' energies, with a classical Monte Carlo", "program": "The DFT code and UppASD 6.0.2", "known_error": "Our tests had too few crystals with such spins to give its error."}, "notes": ["These values belong to the calculated collinear order, which may well not be the real one, and another order would have others.", "The couplings are from the energies of collinear orders, with the relaxed crystal held. 13 runs were made, in cells of up to 48 atoms. The k-meshes have 36 to 60 points.", "The Curie–Weiss temperature is much rougher than an ordering temperature, and can have the wrong sign where couplings compete.", "With the same couplings, quantum spins S would have mean-field and Curie–Weiss temperatures (S + 1)/S times as large as these classical ones.", "An element's sites are numbered as they come in the structure.", "The remaining notes are on the crystal's structure and ground state.", "Nearly all the compounds of Am from which the hull is built are copies of like elements' compounds, so a missing competing phase is likelier than usual.", "A partly filled 5f shell has several states in r²SCAN, and a calculation can end in one that is up to 0.1 eV per atom above the lowest, with another gap and another ranking of the magnetic orders. In our tests against measurement, r²SCAN bound trivalent americium too weakly, by about 0.8 eV for each Am atom, and tetravalent by 0.4. So it can make americium divalent where it really isn't.", "r²SCAN puts the filled 5f levels of americium too high and the empty ones too low, so the real gap may be much wider than r²SCAN's, as it was by 1.5 to 2 eV in our tests of three dioxides.", "r²SCAN can choose the wrong magnetic order, or give one to a crystal that really has none."], "caution": "Some of these results are doubtful; see the notes after them.", "structure": {"cell": {"a": 5.937, "b": 10.288, "c": 11.044, "beta": 100.1}, "sites": [["Na", "4c", 0.25, 0.25, 0], ["Na", "4e", 0, 0.5851, 0.25], ["Na", "8f", 0.235, 0.4221, 0.5002], ["Am", "4e", 0, 0.2539, 0.25], ["Am", "4e", 0, 0.9199, 0.25], ["O", "8f", 0.1018, 0.0807, 0.1429], ["O", "8f", 0.1352, 0.404, 0.1372], ["O", "8f", 0.1477, 0.2328, 0.6434]], "relaxed_in": "r²SCAN", "starting_structure": "a guess, made by putting other elements into another crystal's structure, with its cell estimated from like compounds, by learned potentials and a fit to DFT's volumes"}, "values": {"curie_temperature_K": null}, "ground_state": {"method": "r²SCAN", "program": "dft", "energy_above_hull_meV_per_atom": 0, "magnetic_order": "ferromagnetic", "kind_of_order_is_decided_in_this_method": false}, "notes_on_the_results": {"notes": ["Because of the f moments of Am, none of the figures below is given as a value.", "They are fitted to E = −Σ J e·e over pairs of unit vectors, so a positive J favours parallel spins. There are 7 couplings, out to 5.9 Å, which take in those of longer bonds. Of the couplings, 5 are too small to tell from none, and taken as none. The fit has no separate term for 2 bonds within that reach, the shortest at 5.94 Å, so their couplings are either missing or taken in by others. The fit misses the energies by 0.56 meV per spin, where those energies span 120 meV per spin. The spins are Am1 5.0 and Am2 5.0 μB, by the orders' net moments. Spin–orbit coupling is left out, and the functional describes the f moments of Am badly, so what follows may be far from the truth.", "The chief couplings in meV, each with the first atom's number of such neighbours: Am1–Am2 +40.9 (1 at 3.43 Å), +38.8 (2 at 3.43 Å).", "All of one atom's couplings add up to: Am1 +119, Am2 +119 meV.", "In the model this order is stable against every small turn, so no spiral, canting or other order lies lower.", "In a classical Monte Carlo (UppASD) it orders at 169 K, against 458 K in mean field. In one direction its order has next to no stiffness, since its layers or chains are hardly coupled or since couplings cancel, and a lone layer or chain of such spins never quite orders. So the Monte Carlo's figure is only an estimate: the temperature at which the order spreads across the finite sample that was simulated, or across one of its layers. Whether and where the real crystal orders would depend on its anisotropy and on quantum fluctuations, which are left out. The Curie–Weiss temperature is +458 K for these classical spins.", "Magnons, by UppASD's linear spin-wave theory without anisotropy: their band is 95 meV wide, and some spins twist almost freely, at least in one direction, so no stiffness is given for the long waves.", "The remaining notes are on the crystal's structure and ground state.", "The ground state's moments on americium are the spins alone, without the orbital moments that spin–orbit coupling brings. The real moments on americium, and their order, may be quite different, or they may vanish.", "The magnetic order is undecided, since the lowest states are too close to rank with confidence."]}, "run_times": {"this_property": ["r²SCAN single point, 13 runs (spin-polarised): from 38 s (24 atoms, 60 k-points) to 4.7 min (48 atoms, 36 k-points) on 16 vCPUs, summing to 23 min.", "UppASD, classical Heisenberg Monte Carlo temperature scan with the model's ground state and spin waves (4 spins and 6 couplings per cell, supercells of some thousands of spins): 33 s on 16 vCPUs (Intel Xeon).", "Together these used 6.4 vCPU-hours."]}}